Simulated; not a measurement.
{"material": "Cd(0001) on O-ended PtCoO₂(0001) (delafossite structure)", "family": "metal films on ceramics with which they would react", "design": {"metal": "Cd(0001)", "substrate": "PtCoO2(0001):O"}, "interface": "Cd(0001) on O-ended PtCoO₂(0001) (delafossite structure)", "metal_structure": "hcp", "model": "A clean film on a clean face, at 0 K. It is strained to a common cell with at least six of its atoms to a layer, and never to a smaller one or a multiple of that, even where the two lattices match, so it usually meets the face at many different sites. The work of adhesion is the work to part them, or twice the metal's surface energy if that is less. The contact angle follows from it by the Young–Dupré equation.", "method": "r²SCAN+rVV10 with PAW at 450 eV, in the DFT code. The learned potential PET-MAD searched for the face's reconstruction and the film's placing, and DFT relaxed the lowest that it found, with the ceramic's lower half held and the film's outer layers rigid. There is no dipole correction. Each material's crystal and surface energy, and an insulator's band edges, were calculated once beforehand, and aren't among this design's timed runs.", "check_against_measurements": {"summary": "This method failed its check. On 45 pairs that would react, changes in the work of adhesion were 1.3 J/m² from those of liquid drops, mostly read at second hand, where 0.45 was allowed and predicting none gives 0.94. Under half of the large changes had the right sign. The drops' works were divided by 0.78, for temperature. A real drop lies on the products of its reaction, while this film lies on the unreacted crystal. The angle was not scored, and the height and any barrier are unchecked.", "properties": {}}, "warnings": ["This face's ending names its highest atoms, or an ionic crystal's highest cation, which needn't make up its whole outer plane."], "caution": "Some of these results are doubtful; see the notes after them.", "work_of_adhesion_J_per_m2": 0.92, "work_to_part_J_per_m2": 2.46, "work_to_part_before_sides_relax_J_per_m2": 2.74, "work_to_part_by_PET_MAD_J_per_m2": 1.56, "given_back_as_sides_relax_J_per_m2": {"film": 0.06, "ceramic": 0.22}, "contact_angle_degrees": 0, "metal_surface_energy_J_per_m2": 0.46, "ceramic_surface_energy_mean_of_both_faces_J_per_m2": 2.87, "first_layer_above_highest_ceramic_atom_angstrom": 2.3, "first_layer_to_nearest_ceramic_atom": {"Cd–Pt": {"least_angstrom": 5.94, "mean_angstrom": 6.33, "film_atoms": 7, "film_atoms_near_the_least": 4, "near_means_within_angstrom": 0.35}, "Cd–O": {"least_angstrom": 2.28, "mean_angstrom": 2.51, "film_atoms": 7, "film_atoms_near_the_least": 6, "near_means_within_angstrom": 0.35}, "Cd–Co": {"least_angstrom": 3.11, "mean_angstrom": 3.44, "film_atoms": 7, "film_atoms_near_the_least": 4, "near_means_within_angstrom": 0.35}}, "in_the_top_angstrom_of_a_cell_of_the_bare_face": "1 O and 1 Co", "area_angstrom2": 47.9, "film_principal_strains": [-0.053, -0.053], "angle_as_laid_between_film_shortest_in_plane_bond_and_face_shortest_repeat_degrees": 21.8, "k_mesh": [4, 4, 1], "crystals": ["PtCoO₂ is indexed in R-3m, with a = 2.811 Å, c = 17.763 Å, as DFT relaxed it. It started from the Materials Project's entry mp-19210, which PET-MAD relaxed first."], "structure_relaxed_by_PET_MAD": {"cell_angstrom": [[-7.028, 2.435, 0.0], [1.406, -7.304, 0.0], [0.0, 0.0, 32.292]], "elements": ["Pt", "Pt", "Pt", "Pt", "Pt", "Pt", "Pt", "O", "O", "O", "O", "O", "O", "O", "Co", "Co", "Co", "Co", "Co", "Co", "Co", "O", "O", "O", "O", "O", "O", "O", "Pt", "Pt", "Pt", "Pt", "Pt", "Pt", "Pt", "O", "O", "O", "O", "O", "O", "O", "Co", "Co", "Co", "Co", "Co", "Co", "Co", "O", "O", "O", "O", "O", "O", "O", "Cd", "Cd", "Cd", "Cd", "Cd", "Cd", "Cd", "Cd", "Cd", "Cd", "Cd", "Cd", "Cd", "Cd", "Cd", "Cd", "Cd", "Cd", "Cd", "Cd", "Cd", "Cd", "Cd", "Cd", "Cd", "Cd", "Cd", "Cd"], "positions_angstrom": [[-1.404, -4.064, 5.5], [-2.809, -1.63, 5.5], [-4.215, 0.805, 5.5], [-5.621, -1.63, 5.5], [0.002, -1.63, 5.5], [0.002, -6.499, 5.5], [-4.215, -4.064, 5.5], [-1.405, -4.057, 7.541], [-2.811, -1.623, 7.541], [-4.216, 0.812, 7.541], [-5.622, -1.623, 7.541], [0.001, -1.623, 7.541], [0.001, -6.492, 7.541], [-4.216, -4.057, 7.541], [-2.811, -4.869, 8.509], [-4.216, -2.434, 8.509], [-5.622, 0.0, 8.509], [0.001, -4.869, 8.509], [-1.405, -2.434, 8.509], [-2.811, 0.0, 8.509], [-5.622, -4.869, 8.509], [-2.811, -3.246, 9.483], [-4.217, -0.812, 9.483], [-5.623, 1.623, 9.483], [-0.0, -3.246, 9.483], [-1.406, -0.812, 9.483], [-1.406, -5.681, 9.483], [-5.623, -3.246, 9.483], [-2.818, -3.251, 11.49], [-4.22, -0.817, 11.489], [-5.627, 1.615, 11.49], [-0.006, -3.251, 11.489], [-1.41, -0.817, 11.49], [-1.409, -5.685, 11.489], [-5.628, -3.253, 11.489], [-2.822, -3.252, 13.481], [-4.22, -0.818, 13.48], [-5.627, 1.61, 13.481], [-0.008, -3.252, 13.48], [-1.411, -0.819, 13.485], [-1.407, -5.684, 13.48], [-5.628, -3.256, 13.48], [-1.417, -4.062, 14.452], [-2.819, -1.629, 14.455], [-4.218, 0.806, 14.451], [-5.629, -1.63, 14.446], [-0.006, -1.633, 14.456], [-0.003, -6.498, 14.455], [-4.223, -4.071, 14.453], [-2.817, -4.879, 15.412], [-4.237, -2.452, 15.415], [-5.61, -0.016, 15.414], [-0.008, -4.857, 15.414], [-1.421, -2.444, 15.42], [-2.812, 0.002, 15.418], [-5.623, -4.883, 15.42], [-5.443, -5.918, 17.687], [-5.837, -8.781, 17.664], [-7.689, -4.246, 17.684], [-8.015, -7.023, 17.682], [-8.451, -9.782, 17.759], [-10.296, -5.248, 17.659], [-3.606, -10.461, 17.666], [-6.046, -4.462, 20.924], [-6.443, -7.245, 20.922], [-6.847, -10.028, 20.864], [-8.655, -5.509, 20.912], [-9.056, -8.29, 20.866], [-10.863, -3.767, 20.875], [-4.236, -8.984, 20.834], [-5.437, -5.957, 24.006], [-5.838, -8.74, 24.006], [-7.646, -4.218, 24.006], [-8.047, -7.001, 24.006], [-8.449, -9.783, 24.006], [-10.256, -5.262, 24.006], [-3.63, -10.479, 24.006], [-6.039, -4.45, 26.792], [-6.441, -7.233, 26.792], [-6.842, -10.015, 26.792], [-8.65, -5.494, 26.792], [-9.052, -8.276, 26.792], [-10.859, -3.755, 26.792], [-4.232, -8.972, 26.792]]}, "structure_relaxed_by_DFT": {"cell_angstrom": [[-7.028, 2.435, 0.0], [1.406, -7.304, 0.0], [0.0, 0.0, 32.292]], "elements": ["Pt", "Pt", "Pt", "Pt", "Pt", "Pt", "Pt", "O", "O", "O", "O", "O", "O", "O", "Co", "Co", "Co", "Co", "Co", "Co", "Co", "O", "O", "O", "O", "O", "O", "O", "Pt", "Pt", "Pt", "Pt", "Pt", "Pt", "Pt", "O", "O", "O", "O", "O", "O", "O", "Co", "Co", "Co", "Co", "Co", "Co", "Co", "O", "O", "O", "O", "O", "O", "O", "Cd", "Cd", "Cd", "Cd", "Cd", "Cd", "Cd", "Cd", "Cd", "Cd", "Cd", "Cd", "Cd", "Cd", "Cd", "Cd", "Cd", "Cd", "Cd", "Cd", "Cd", "Cd", "Cd", "Cd", "Cd", "Cd", "Cd", "Cd"], "positions_angstrom": [[-1.404, -4.064, 5.5], [-2.809, -1.63, 5.5], [-4.215, 0.805, 5.5], [-5.621, -1.63, 5.5], [0.002, -1.63, 5.5], [0.002, -6.499, 5.5], [-4.215, -4.064, 5.5], [-1.405, -4.057, 7.541], [-2.811, -1.623, 7.541], [-4.216, 0.812, 7.541], [-5.622, -1.623, 7.541], [0.001, -1.623, 7.541], [0.001, -6.492, 7.541], [-4.216, -4.057, 7.541], [-2.811, -4.869, 8.509], [-4.216, -2.434, 8.509], [-5.622, 0.0, 8.509], [0.001, -4.869, 8.509], [-1.405, -2.434, 8.509], [-2.811, 0.0, 8.509], [-5.622, -4.869, 8.509], [-2.811, -3.246, 9.483], [-4.217, -0.812, 9.483], [-5.623, 1.623, 9.483], [0.0, -3.246, 9.483], [-1.406, -0.812, 9.483], [-1.406, -5.681, 9.483], [-5.623, -3.246, 9.483], [-2.811, -3.244, 11.48], [-4.213, -0.808, 11.48], [-5.625, 1.624, 11.485], [-0.0, -3.237, 11.484], [-1.4, -0.809, 11.486], [-1.404, -5.678, 11.482], [-5.623, -3.242, 11.48], [-2.81, -3.24, 13.466], [-4.209, -0.804, 13.465], [-5.626, 1.622, 13.478], [-0.003, -3.227, 13.476], [-1.393, -0.806, 13.481], [-1.402, -5.674, 13.469], [-5.622, -3.238, 13.464], [-1.409, -4.05, 14.438], [-2.804, -1.613, 14.434], [-4.208, 0.815, 14.44], [-5.623, -1.612, 14.425], [0.004, -1.614, 14.476], [0.004, -6.482, 14.443], [-4.216, -4.055, 14.428], [-2.814, -4.87, 15.413], [-4.223, -2.426, 15.425], [-5.596, -0.012, 15.419], [0.002, -4.845, 15.407], [-1.425, -2.44, 15.422], [-2.799, 0.005, 15.42], [-5.615, -4.832, 15.424], [-5.477, -6.355, 18.596], [-5.854, -9.168, 17.676], [-7.724, -4.658, 17.805], [-8.009, -7.367, 17.486], [-8.5, -10.161, 17.722], [-10.351, -5.605, 17.406], [-3.699, -10.988, 17.382], [-6.116, -4.433, 21.194], [-6.574, -7.406, 21.371], [-6.94, -10.152, 20.566], [-8.785, -5.637, 21.272], [-9.16, -8.35, 20.215], [-10.932, -3.783, 21.303], [-4.33, -8.946, 20.332], [-5.471, -5.995, 24.036], [-5.872, -8.777, 24.036], [-7.68, -4.256, 24.036], [-8.081, -7.038, 24.036], [-8.483, -9.821, 24.036], [-10.29, -5.299, 24.036], [-3.664, -10.516, 24.036], [-6.073, -4.488, 26.822], [-6.475, -7.27, 26.822], [-6.876, -10.053, 26.822], [-8.684, -5.531, 26.822], [-9.085, -8.314, 26.822], [-10.893, -3.792, 26.822], [-4.266, -9.009, 26.822]]}, "work_of_adhesion_is_capped": "The calculated work to part is larger than the metal's own work of cohesion, so the work of adhesion is the latter. The work to part is the interface's, and a margin of under about 0.1 J/m² doesn't settle which would break first.", "notes_on_the_results": {"known_limit": "The work to part is the strained film's, while the metal's surface energy is the unstrained one. The contact angle, the cap on the work of adhesion and any interface energy therefore mix the two, and may be biased where the strain changes the film's area by over 5%, as it does in this cell. The size of that bias wasn't calculated. There is no Hubbard U, and no spin unless the metal is a magnet, so the oxide's metal ions at the cut face may be poorly described. ", "warnings": ["By PET-MAD's energies of known phases, these two would react, by 0.20 eV an atom. This is their contact before any new phase has grown."]}, "run_times": ["search of a film's placings with PET-MAD (84 atoms): 84 s on 16 vCPUs (AMD EPYC).", "r²SCAN+rVV10 relaxation of a slab, 5 runs (28 to 84 atoms): 58 to 2,138 s each on 16 vCPUs (AMD EPYC, Intel Xeon)."]}